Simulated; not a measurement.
{"formula": "MgCuP", "space_group": "Pnma", "property": "Seebeck coefficient against doping and temperature", "of": {"carriers": "electrons"}, "method": {"name": "Boltzmann equation at a constant relaxation time, on r²SCAN's bands with spin–orbit coupling", "program": "The DFT code and BoltzTraP2 26.3.1", "known_error": "In our tests on 18 doped crystals with gaps under 1 eV in r²SCAN, it missed 76 measured coefficients by 24 μV/K in the median, and nine in ten by under 100."}, "notes": ["BoltzTraP2 interpolated the bands from 293 k-points that symmetry leaves distinct, and misses further points near the edges by about 1 meV.", "Each mass is that of one parabolic band with as many electrons and the same conductivity or Seebeck coefficient. Those are of the electrons alone, and count the undoped crystal's own among them.", "The values without an axis are for grains of all orientations side by side.", "While one sign of carrier conducts, the coefficient depends on how the relaxation time changes with energy, and not on its length. The second set of values has scattering in proportion to the density of states, which in doped crystals missed measurements by more, nearly always falling short, and sometimes had the wrong sign.", "Doping only moves the Fermi level in the static crystal's bands, which is crude at 10²¹ per cm³. Phonon drag and polarons are left out, and whether the crystal can be so doped or so heated isn't calculated."], "caution": "Some of these results are doubtful; see the notes after them.", "structure": {"cell": {"a": 6.494, "b": 3.824, "c": 7.089}, "sites": [["Mg", "4c", 0.0311, 0.25, 0.1802], ["Cu", "4c", 0.1253, 0.25, 0.5615], ["P", "4c", 0.2537, 0.25, 0.8785]], "relaxed_in": "r²SCAN", "starting_structure": "a calculated one from the Materials Project"}, "values": {"net_doping_per_cm3": [1e+18, 1e+19, 1e+20, 1e+21], "seebeck_coefficient_microvolt_per_K": {"300 K": [-340, -225, -75, null], "600 K": [-28, -178, -133, null], "900 K": [-16, -66, -163, null]}, "seebeck_coefficient_with_scattering_by_density_of_states_microvolt_per_K": {"300 K": [-334, -183, -50, null], "600 K": [-132, -193, -96, null], "900 K": [-105, -128, -123, null]}, "seebeck_coefficient_by_axis_microvolt_per_K": {"a": {"300 K": [-403, -225, -74, null], "600 K": [-267, -270, -133, null], "900 K": [-196, -212, -172, null]}, "b": {"300 K": [-219, -225, -76, null], "600 K": [162, -38, -135, null], "900 K": [130, 82, -146, null]}, "c": {"300 K": [-394, -226, -75, null], "600 K": [-196, -249, -133, null], "900 K": [-134, -166, -170, null]}}, "conductivity_over_relaxation_time_1e18_per_ohm_m_s": {"300 K": [0.093, 0.81, 7.9, null], "600 K": [0.86, 1.2, 7.8, null], "900 K": [2.8, 3.0, 7.9, null]}, "conductivity_over_relaxation_time_by_axis_1e18_per_ohm_m_s": {"a": {"300 K": [0.11, 1.0, 10, null], "600 K": [0.71, 1.3, 9.8, null], "900 K": [2.4, 2.8, 9.8, null]}, "b": {"300 K": [0.091, 0.7, 6.9, null], "600 K": [1.4, 1.3, 6.9, null], "900 K": [4.4, 4.1, 7.4, null]}, "c": {"300 K": [0.076, 0.69, 6.8, null], "600 K": [0.53, 0.9, 6.6, null], "900 K": [1.8, 2.0, 6.6, null]}}, "undoped_seebeck_coefficient_microvolt_per_K": {"300 K": 12, "600 K": -3, "900 K": -10}, "undoped_seebeck_coefficient_with_scattering_by_density_of_states_microvolt_per_K": {"300 K": -180, "600 K": -117, "900 K": -102}, "undoped_seebeck_coefficient_by_axis_microvolt_per_K": {"a": {"300 K": -428, "600 K": -262, "900 K": -194}, "b": {"300 K": 297, "600 K": 182, "900 K": 135}, "c": {"300 K": -322, "600 K": -181, "900 K": -129}}, "undoped_conductivity_over_relaxation_time_1e18_per_ohm_m_s": {"300 K": 0.046, "600 K": 0.85, "900 K": 2.8}, "undoped_conductivity_over_relaxation_time_by_axis_1e18_per_ohm_m_s": {"a": {"300 K": 0.033, "600 K": 0.66, "900 K": 2.3}, "b": {"300 K": 0.079, "600 K": 1.4, "900 K": 4.4}, "c": {"300 K": 0.024, "600 K": 0.5, "900 K": 1.8}}, "undoped_carriers_of_each_sign_per_cm3": {"300 K": 2.9e+17, "600 K": 5.8e+18, "900 K": 2.1e+19}, "fermi_level_above_the_conduction_band_bottom_eV": {"300 K": [-0.06, 0.01, 0.13, null], "600 K": [-0.08, -0.04, 0.12, null], "900 K": [-0.07, -0.05, 0.09, null]}, "conductivity_mass_in_electron_masses": {"300 K": [0.35, 0.35, 0.36, null], "600 K": [0.35, 0.36, 0.36, null], "900 K": [0.37, 0.37, 0.37, null]}, "seebeck_mass_in_electron_masses": {"300 K": [0.56, 0.56, 0.56, null], "600 K": [0.56, 0.56, 0.56, null], "900 K": [0.57, 0.57, 0.58, null]}, "highest_power_factor_over_relaxation_time_1e10_W_per_m_K2_s": {"300 K": 5.0, "600 K": 14, "900 K": 37}, "doping_at_that_power_factor_per_cm3": {"300 K": 4e+19, "600 K": 8e+20, "900 K": 9e+20}, "seebeck_coefficient_at_that_power_factor_microvolt_per_K": {"300 K": -130, "600 K": -52, "900 K": -81}, "with_a_coefficient_of_at_least_100_microvolt_per_K": {"highest_power_factor_over_relaxation_time_1e10_W_per_m_K2_s": {"600 K": 14, "900 K": 27}, "doping_at_that_power_factor_per_cm3": {"600 K": 1e+20, "900 K": 4e+20}, "seebeck_coefficient_at_that_power_factor_microvolt_per_K": {"600 K": -124, "900 K": -101}}, "gap_of_these_bands_eV": 0.21}, "ground_state": {"method": "r²SCAN", "program": "dft", "energy_above_hull_meV_per_atom": 0, "magnetic_order": "none"}, "notes_on_the_results": {"notes": ["The undoped crystal's own electrons and holes change the coefficient by 10 μV/K or more up to 10¹⁸ per cm³ at 300 K, up to 10¹⁹ at 600 K and up to 10²⁰ at 900 K, and the second set's often at heavier doping and lower temperature too. Those values hang on the gap, and on giving electrons and holes the same relaxation time. r²SCAN usually makes a gap too narrow. HSE06 gives these bands a gap of 0.50 eV.", "The bands have a gap of 0.21 eV, against a gap of 0.21 eV without spin–orbit coupling.", "Within 0.3 eV of their bottom, the conduction bands have minima at a point near k = (0, 0.36, 0) (2 valleys). Here k is in the reciprocal axes of the conventional cell. Valleys with a barrier of under 15 meV between them count as one.", "The undoped values hang on the gap, and the coefficient above all on the assumption that electrons and holes have the same relaxation time. At 300 K the two sets disagree even in its sign, so the bands alone don't settle it.", "A null Seebeck coefficient at one doping is where the Fermi level would lie over 0.5 eV beyond the gap, which wasn't calculated.", "The highest power factor is sought among the dopings of 10¹⁷ to 10²¹ per cm³ that give the coefficient the carriers' own sign, and leave the Fermi level within 0.5 eV of the gap. At 600 and 900 K it is still rising at one of those limits. At 600 and 900 K its coefficient is under 100 μV/K in size, so the carriers' own conduction of heat would leave a poor thermoelectric.", "The remaining notes are on the crystal's structure and ground state.", "In r²SCAN, a gap as narrow as this crystal's is often half the real one, or less."]}, "run_times": {"this_property": ["r²SCAN+SOC single point with band energies, 4 runs (12 atoms, 108 k-points): from 15 s (bands at 22 k-points) to 42 s (bands at 119 k-points) on 16 vCPUs (AMD EPYC), summing to 1.8 min.", "BoltzTraP2, band interpolation and Boltzmann transport (12 atoms, 10 bands, 293 irreducible k-points): 12 s on 4 vCPUs (Intel Xeon).", "BoltzTraP2, band interpolation and search for valleys (12 atoms, 10 bands, 293 irreducible k-points): 10 s on 4 vCPUs (Intel Xeon).", "Together these used 30 vCPU-minutes."]}}